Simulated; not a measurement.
{"formula": "FeOCl", "space_group": "Pmmn", "property": "a calculation that gave no result", "of": "relaxed structure and ground state", "method": {"name": "AM05", "program": "VASP 6.6.1", "in_general": "The crystal is relaxed with density functional theory in VASP, a plane-wave PAW code, using AM05, a GGA functional, with spin. DFT starts from a learned potential's guess (PET-MAD or PET-OMat) where that lies near the starting structure, and from the starting structure too where the guess goes far. A few collinear magnetic orders are tried wherever a moment survives, and the relaxation keeps the starting symmetry unless such an order lowers it. All this is at 0 K, for perfectly ordered crystals, without zero-point energy, spin–orbit coupling, a Hubbard U or long-range dispersion forces. VASP gives the energies, forces and stresses, and our own optimiser moves the atoms and the cell, with the stress corrected for the finite cutoff."}, "notes": ["Its times may leave out other runs that it had begun."], "structure": {"relaxed_in": null, "starting_structure": "a measured one from the Crystallography Open Database", "before_relaxation": {"space_group": "Pmmn", "origin_choice": 2, "cell": {"a": 3.302, "b": 3.78, "c": 7.917}, "sites": [["Fe", "2a", 0.25, 0.25, 0.1157], ["O", "2b", 0.25, 0.75, 0.0483], ["Cl", "2b", 0.25, 0.75, 0.67]]}}, "notes_on_the_results": {"notes": ["The electrons did not reach self-consistency."]}, "run_times": {"this_calculation": ["VASP, AM05 single point (6 atoms, 48 k-points, spin-polarised, light settings): 6.9 min on 16 vCPUs (Intel Xeon).", "The learned potential PET-OMat, finite-difference Hessian to precondition DFT's relaxation, 2 runs (6 atoms): 8 to 13 s each on 4 vCPUs (AMD EPYC).", "VASP, AM05 relaxation (6 atoms, 192 k-points, spin-polarised, 14 steps): 84 min on 16 vCPUs (AMD EPYC).", "VASP, AM05 relaxation, with its SCF unconverged, 2 runs (6 atoms, 168 k-points, spin-polarised): 24 to 39 min each on 16 vCPUs (Intel Xeon).", "VASP, check of an input that wasn't run, unfinished: 2 s on 16 vCPUs (Intel Xeon).", "Together these used 41 vCPU-hours."]}}